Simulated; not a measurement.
{"formula": "RbInCrBr6", "space_group": "P312", "property": "magnetic ground state among collinear orders", "method": {"name": "r²SCAN+U+rVV10 (U = 1 eV on Cr)", "program": "dft", "known_error": "On oxides and halides with a U in our tests, it told rightly whether a magnet has a net moment or is an antiferromagnet in 158 of 184, missed measured ordered moments by 0.3 μB on average, and gave an order to 10 of 11 that really have none. Its competing phases and elements may have used any of our builds. Put on one zero, their energies agreed within 0.13 meV per atom in nine of ten, but about one magnetic run in fifty ended in another state."}, "notes": ["The moments are spins alone, and a site's is that within a sphere whose radius is about 0.4 of its atom's shortest bond.", "In our tests on five chlorides and bromides, the gap in r²SCAN with a U was up to 1.5 eV too narrow."], "caution": "Some of these results are doubtful; see the notes after them.", "structure": {"cell": {"a": 7.055, "c": 7.238}, "sites": [["Rb", "1a", 0, 0, 0], ["In", "1d", "1/3", "2/3", 0.5], ["Cr", "1f", "2/3", "1/3", 0.5], ["Br", "6l", 0.3847, 0.038, 0.2954]], "relaxed_in": "r²SCAN+U+rVV10 (U = 1 eV on Cr)", "starting_structure": "a calculated one from the Alexandria database"}, "values": {"magnetic_order": "antiferromagnetic", "kind_of_order_is_decided_in_this_method": true, "net_moment_μB_per_formula_unit": 0.0, "site_moments_μB": {"In": [0.3, -0.3], "Cr": [2.81, -2.81], "Br": [0.08, -0.08]}, "list_of_orders": [{"order": "the ground state's order (spins opposed in none of the Cr–Cr pairs at 7.06 Å and all at 7.24 Å)", "energy_meV_per_magnetic_atom": -1.2}, {"order": "spins opposed in none of the Cr–Cr pairs at 7.06 Å and half at 7.24 Å", "energy_meV_per_magnetic_atom": -0.6}, {"order": "parallel spins", "energy_meV_per_magnetic_atom": 0}, {"order": "spins opposed in 1/3 of the Cr–Cr pairs at 7.06 Å and all at 7.24 Å", "energy_meV_per_magnetic_atom": 32}]}, "ground_state": {"method": "r²SCAN+U+rVV10", "program": "dft", "energy_above_hull_meV_per_atom": 127}, "notes_on_the_results": {"notes": ["By their coarse meshes of k-points, the list's energies can be several meV off.", "Spins are parallel out to 7.06 Å, and opposed in all of the Cr–Cr pairs at 7.24 Å and in all at 10.11 Å. The spins form alternating (001) layers, 7.2 Å apart. With its spins parallel, the net moment is 2.00 μB per formula unit, which counts the spin outside the spheres too.", "This is the lowest state found from seven collinear starts. The list's distances and energies, per Cr, are from rougher runs with fewer k-points, on the structure relaxed from parallel spins. With the full k-points, and relaxed only where that promised a gain, this state lies 1.2 meV per Cr below parallel spins. Relaxing this order promised next to no gain, so its structure is the one to which the parallel start relaxed. The list leaves out further states, from +66 up.", "The electrons with a U may settle in several states, and this is the lowest that a search found in this cell."]}}